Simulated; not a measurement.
{"material": "amorphous As₄₀Ge₂₅Se₃₅", "nominal_atomic_percent": {"As": 40.0, "Ge": 25.0, "Se": 35.0}, "how_its_cells_were_made": "A learned potential (a NEP) cooled 6 melts of about 100 atoms (starting temperature 1200 K) at 0.7 K/ps, under 0.3 GPa, and another, PET-MAD, annealed them. VASP, in r²SCAN+rVV10 without spin, then relaxed each glass's atoms and volume at 0 K. The melts were cooled under a load, which was chosen to bring six trial glasses near their measured densities. So fast a quench leaves more disorder than a real glass has, and the composition may really crystallise or unmix.", "cell": "Number 1 of 6. One cell's values scatter about the glass's.", "atoms_in_the_cell": {"As": 40, "Ge": 25, "Se": 35}, "structure": {"method": "A learned potential's quench, last relaxed in r²SCAN+rVV10 by our DFT code.", "cubic_cell_side_angstrom": 13.864, "positions_angstrom": {"As": [[9.4, 13.78, 1.84], [7.41, 2.72, 4.72], [1.79, 2.48, 2.4], [5.74, 12.35, 1.29], [7.13, 7.96, 7.84], [3.21, 1.04, 0.96], [11.28, 0.82, 12.67], [4.72, 12.42, 12.88], [3.06, 13.03, 9.11], [7.4, 3.97, 13.18], [1.17, 13.07, 4.71], [13.79, 0.89, 13.0], [1.18, 8.31, 1.58], [5.65, 11.09, 7.76], [9.24, 12.3, 3.82], [9.37, 7.1, 0.64], [8.05, 12.12, 0.46], [5.44, 2.0, 1.81], [1.28, 11.89, 1.19], [7.86, 5.19, 4.53], [2.96, 12.56, 3.02], [11.58, 8.56, 9.63], [5.26, 4.12, 0.53], [10.04, 11.57, 8.61], [13.41, 9.61, 4.34], [3.97, 4.44, 9.64], [13.52, 10.14, 1.52], [13.21, 13.18, 7.33], [10.72, 8.94, 1.57], [4.13, 4.7, 3.98], [6.44, 4.44, 10.07], [4.25, 5.49, 6.33], [3.83, 6.8, 8.94], [5.02, 2.43, 4.2], [9.46, 7.47, 10.31], [8.9, 3.84, 1.23], [2.39, 8.67, 13.23], [12.49, 8.41, 11.94], [5.87, 7.55, 10.05], [13.18, 13.39, 1.09]], "Ge": [[13.66, 5.58, 3.41], [13.16, 3.33, 7.64], [10.65, 6.79, 12.39], [2.2, 7.69, 10.64], [12.88, 6.69, 8.62], [0.15, 0.77, 3.09], [0.98, 6.74, 6.98], [7.98, 1.87, 2.4], [3.62, 2.79, 13.1], [12.14, 1.35, 6.51], [8.98, 9.46, 11.6], [11.89, 13.09, 9.37], [6.35, 1.97, 10.57], [10.76, 3.11, 13.61], [11.01, 10.72, 6.44], [8.6, 13.39, 7.68], [8.83, 10.5, 2.18], [0.43, 2.9, 0.43], [6.72, 5.75, 6.69], [11.24, 8.29, 3.93], [2.56, 11.18, 12.91], [1.31, 0.55, 8.06], [6.01, 10.43, 12.14], [1.58, 11.55, 10.55], [5.21, 10.04, 1.99]], "Se": [[9.59, 9.02, 5.55], [12.17, 1.88, 4.18], [4.03, 3.41, 7.45], [13.19, 12.14, 11.12], [7.59, 8.6, 13.36], [11.46, 4.76, 8.41], [13.41, 6.7, 1.07], [6.03, 5.92, 3.2], [7.65, 4.05, 8.06], [4.52, 8.26, 0.43], [13.09, 9.71, 6.86], [10.99, 4.51, 11.74], [3.36, 11.65, 7.19], [11.55, 12.05, 4.46], [2.13, 1.12, 5.85], [1.08, 9.47, 9.49], [10.94, 1.26, 10.3], [1.79, 4.29, 12.91], [4.64, 9.63, 10.32], [9.78, 1.51, 6.93], [0.73, 4.5, 6.12], [4.02, 1.52, 11.1], [7.61, 1.63, 12.58], [10.99, 10.25, 12.56], [3.46, 10.3, 3.64], [12.32, 3.67, 1.44], [0.77, 2.46, 9.34], [7.84, 11.35, 10.77], [5.37, 9.01, 6.58], [1.03, 7.63, 4.49], [6.59, 0.39, 8.79], [0.45, 6.01, 10.49], [7.07, 9.24, 3.2], [7.1, 12.32, 6.12], [11.47, 6.01, 4.41]]}}, "density": {"method": "The volume that VASP's r²SCAN+rVV10 gave after the learned potential's quench.", "known_error": "It was about 4% under the measured density in 32 chalcogenide glasses and films.", "g_per_cm3": 4.72}, "thermal_conductivity": {"method": "Calculated by the harmonic theory of Allen and Feldman, in r²SCAN+rVV10 without spin, by our plane-wave PAW DFT code. That relaxed the cell's atoms again at its volume, to 0.003 eV/Å, and found its force constants by perturbation theory, at 300 eV and Γ. They were interpolated to 4×4×4 wavevectors. The long-ranged forces of the Born charges are left out in this cell, where the filled and empty levels at that k-point, which may be a defect's, lie within 0.5 eV, and the levels there are smeared by 0.05 eV. A mode's diffusivity sums its couplings to the others by the heat flux, and we gave that sum's delta function a Gaussian's standard deviation of 0.44 meV, which is four spacings of the lower half of the modes. The modes have Bose–Einstein statistics, and the structure is frozen at every temperature. Anharmonicity, the long free paths of sound waves, any electrons' heat and a film's interfaces are left out.", "known_error": "It usually reads low, and it failed its check on changes. For about 35 chalcogenide glasses and films at room temperature, it gave a median of about 0.75 of the measured value, and 0.6 to 1.15 for eight in ten. Most bulk selenides read about 0.7, as did Ge₂Sb₂Te₅, the best-measured film, while one laboratory's films and two Te-rich glasses mostly read high. It followed the changes among bulk Ge–Ga–Se glasses, but among like tellurides it did worse than assuming none. Other temperatures are unchecked, and many such glasses soften or crystallise below 600 K.", "at_300_k_w_per_m_k": 0.19, "along_x_y_and_z_at_300_k_w_per_m_k": [0.187, 0.171, 0.212], "by_temperature_w_per_m_k": {"100 K": 0.169, "150 K": 0.181, "200 K": 0.186, "250 K": 0.189, "300 K": 0.19, "400 K": 0.192, "500 K": 0.192, "600 K": 0.193}}, "run_times": ["r²SCAN+rVV10 relaxation, perturbation theory and Allen–Feldman sums in our DFT code (100 atoms): 896 s on 16 vCPUs (AMD EPYC)."]}